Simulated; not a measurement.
{"formula": "LiAgCoCl6", "space_group": "C2/c", "property": "electric field gradients and quadrupole couplings", "method": {"name": "r²SCAN+U (U = 2.3 eV on Co)", "program": "dft", "known_error": "In our tests on 74 crystals, none a known magnet or with a U, 83 quadrupole couplings lay typically 10% from the measured ones, but small ones can be far off, and in four salts with nearly degenerate d orbitals Fe's Mössbauer splittings were mostly 1.6 to 3 times too large."}, "notes": ["The gradients are for atoms at rest. Vzz is the tensor's principal value of largest size. A coupling is the size of eQVzz/h, for the isotope's tabulated quadrupole moment Q (Stone, IAEA, INDC(NDS)-0833, 2021). A site's number counts its element's sites in the structure's order.", "The gradients are those of the magnetic state, whose order, uneven filling of the orbitals or slight distortion can give a site a gradient or an asymmetry that the structure's symmetry forbids. Where it makes a site's atoms differ, the largest is given. An NQR line leaves out the hyperfine field of that order, which would split it.", "The remaining notes are on the crystal's structure and ground state.", "r²SCAN+U can choose the wrong magnetic order, or give one to a crystal that really has none."], "caution": "Some of these results are doubtful; see the notes after them.", "structure": {"cell": {"a": 6.135, "b": 10.985, "c": 11.261, "beta": 93.33}, "sites": [["Li", "4e", 0, 0.3509, 0.25], ["Ag", "4a", 0, 0, 0], ["Co", "4e", 0, 0.691, 0.25], ["Cl", "8f", 0.1651, 0.4786, 0.8716], ["Cl", "8f", 0.1692, 0.1539, 0.878], ["Cl", "8f", 0.2026, 0.1924, 0.3607]], "relaxed_in": "r²SCAN+U (U = 2.3 eV on Co)", "starting_structure": "a calculated one from the Alexandria database"}, "values": {"sites": {"Li": {"Vzz_1e21_V_per_m2": 0.06, "asymmetry": 0.21, "isotope": "7Li", "quadrupole_coupling_size_MHz": 0.061, "highest_NQR_line_MHz": 0.031}, "Ag": {"Vzz_1e21_V_per_m2": -9.57, "asymmetry": 0.17}, "Co": {"Vzz_1e21_V_per_m2": 8.49, "asymmetry": 0.28, "isotope": "59Co", "quadrupole_coupling_size_MHz": 86.2, "highest_NQR_line_MHz": 18.3}, "Cl1": {"Vzz_1e21_V_per_m2": 22.6, "asymmetry": 0.45, "Vzz_axis": "towards a neighbouring Ag", "isotope": "35Cl", "quadrupole_coupling_size_MHz": 44.6, "highest_NQR_line_MHz": 23.1}, "Cl2": {"Vzz_1e21_V_per_m2": 22.1, "asymmetry": 0.47, "Vzz_axis": "towards a neighbouring Ag", "isotope": "35Cl", "quadrupole_coupling_size_MHz": 43.7, "highest_NQR_line_MHz": 22.6}, "Cl3": {"Vzz_1e21_V_per_m2": 16.6, "asymmetry": 0.47, "Vzz_axis": "towards a neighbouring Co", "isotope": "35Cl", "quadrupole_coupling_size_MHz": 32.7, "highest_NQR_line_MHz": 17.0}}}, "ground_state": {"method": "r²SCAN+U", "program": "dft", "energy_above_hull_meV_per_atom": 90, "magnetic_order": "antiferromagnetic"}, "notes_on_the_results": {"notes": ["By Löwdin's projections, Cl1's p orbital along the axis of Vzz holds 1.62 electrons, and the two across it 1.93 each on average; Cl2's p orbital along the axis of Vzz holds 1.62 electrons, and the two across it 1.93 each on average; Cl3's p orbital along the axis of Vzz holds 1.68 electrons, and the two across it 1.93 each on average. These counts move charge from anions to cations, so they compare only between sites with like neighbours, and to about 0.03 electron. In our tests such counts followed large changes of a gradient, but not always those of about 10%.", "At Li, Ag and Co, a coarser mesh of k-points may change the gradient by up to a quarter, or by 0.04 × 10²¹ V/m² where it is small.", "The remaining notes are on the crystal's structure and ground state.", "The crystal's relaxation began in space group P-31c with 18 atoms in the primitive cell, and didn't keep that symmetry.", "Against the structure on which the magnetic orders were first compared, the lowest one's relaxation strains the crystal by up to 3.2% and shifts atoms by up to 0.32 Å.", "The electrons with a U may settle in several states, and this is the lowest that a search found in this cell.", "The crystal comes out as a metal with its U, which suits insulators: a U favours moments, and an order of charges or orbitals that would open a gap can be missed."]}, "run_times": {"this_property": ["r²SCAN+U single point with electric field gradients, 2 runs (36 atoms, spin-polarised): 2.4 min (72 k-points) and 4.9 min (144 k-points) on 16 vCPUs (Intel Xeon).", "r²SCAN+U single point (36 atoms, 128 k-points, spin-polarised): 2.2 min on 16 vCPUs (AMD EPYC).", "Together these used 2.5 vCPU-hours."]}}